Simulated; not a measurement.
{"formula": "Y3ZrZn4", "space_group": "P4/mmm", "property": "surface energy and work function", "of": {"face": "(2 0 1)", "terminations": ["Zn, with Y at 0.23 Å, Zn at 0.45 Å, Y at 0.68 Å, Zn at 0.91 Å and Zr at 1.10 Å beneath it as cut", "Y, with Zn at 0.23 Å and Zr at 0.42 Å beneath it as cut"]}, "method": {"name": "r²SCAN on a slab", "program": "dft", "known_error": "In our r²SCAN tests on four faces of Fe and Ni, work functions were 0.25 to 1.0 eV too low, and Fe's mean surface energy matched measurement; other magnets' are untested."}, "notes": ["The slab was started in the crystal's magnetic order, and no other was tried at the face.", "The surface stress is rough: in our test on one face of a metal, it went from 0.8 to 1.9 N/m with the mesh and the thickness.", "The cut breaks 24.4 Y–Zn (3.07 to 3.10 Å), 8.1 Zr–Zn (2.90 Å), 7.1 Y–Y (3.52 to 3.61 Å) and 2.0 Zr–Zr (3.52 Å) bonds per nm², for the two new faces together.", "The slab's two sides differ, so its energy and stress are their means, and any pair of numbers is in the order of the terminations.", "The slab is bare and stoichiometric. A learned potential (PET-OMat) chose its cut and starting positions, from which r²SCAN relaxed it, with its middle held. A reconstruction may have been missed, and no other thickness was tried."], "caution": "Some of these results are doubtful; see the notes after them.", "values": {"mean_surface_energy_J_per_m2": 1.49, "work_function_eV": [3.67, 3.61], "mean_tensile_surface_stress_averaged_over_directions_N_per_m": 0.8, "outer_atoms_move_out_from_slab_middle_A": [{"Zn": -0.04}, {"Y": -0.07}]}, "structure": {"cell": {"a": 3.515, "c": 13.907}, "sites": [["Y", "1a", 0, 0, 0], ["Y", "2g", 0, 0, 0.2598], ["Zr", "1b", 0, 0, 0.5], ["Zn", "2h", 0.5, 0.5, 0.13], ["Zn", "2h", 0.5, 0.5, 0.3925]], "relaxed_in": "r²SCAN", "starting_structure": "a calculated one from the Alexandria database", "slab": {"atoms": 96, "thickness_A": 10.5, "surface_cell": {"a": 7.03, "b": 28.04, "gamma": 90.0}}}, "ground_state": {"method": "r²SCAN", "program": "dft", "energy_above_hull_meV_per_atom": 21, "magnetic_order": "antiferromagnetic"}, "notes_on_the_results": {"notes": ["The final run, on a finer mesh than the relaxation's, leaves forces of up to 0.11 eV/Å, so the moves are rough.", "Another cut of this face gives 1.5 J/m², as the mean of its two sides.", "Another cut of this face gives 1.47 J/m².", "The remaining notes are on the crystal's structure and ground state.", "DFT often gives a metal weak moments that the real one lacks, so this one's may not be real."]}, "run_times": {"this_property": ["The learned potential PET-OMat, first guess at the structure, which DFT may not use (32 atoms): 8 s on 4 vCPUs (AMD EPYC).", "The learned potential PET-OMat, screening and relaxations of candidate slabs, 4 runs: from 10 s (at most 120 atoms) to 2.2 min (at most 96 atoms, 3 faces) on 16 vCPUs (AMD EPYC), summing to 4.9 min.", "r²SCAN relaxation in a fixed cell, 2 runs (32 atoms, 64 k-points, spin-polarised, cell with vacuum): 72 s (3 steps) and 3.4 min (4 steps) on 16 vCPUs.", "r²SCAN relaxation in a fixed cell, 4 runs (96 atoms, 12 k-points, spin-polarised, cell with vacuum): from 41 min to 2.1 h (both of those: 13 steps) on 32 vCPUs (Intel Xeon), summing to 5.1 h.", "r²SCAN single point, 6 runs (spin-polarised): from 37 s (32 atoms, 121 k-points, cell with vacuum) to 22 min (96 atoms, 16 k-points, cell with vacuum) on 16 vCPUs, summing to 44 min.", "r²SCAN single point, 3 runs (96 atoms, 16 k-points, spin-polarised, cell with vacuum): 33 to 48 min each on 32 vCPUs (Intel Xeon), summing to 1.9 h.", "r²SCAN relaxation in a fixed cell, with its SCF unconverged, 2 runs (96 atoms, 12 k-points, spin-polarised, cell with vacuum): 2.6 h and 14 h (3 steps) on 32 vCPUs (Intel Xeon).", "r²SCAN relaxation in a fixed cell, out of memory (96 atoms, 12 k-points, spin-polarised, cell with vacuum): 6 s on 32 vCPUs (Intel Xeon).", "Together these used 779 vCPU-hours.", "These runs were for 7 cuts of its faces together."]}}